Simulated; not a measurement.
{"formula": "BaMoO4", "space_group": "I4_1/a", "property": "how the gap and the moments change with volume and pressure", "method": {"name": "a calculation under pressure, starting from the crystal as relaxed in revPBE", "program": "our DFT code", "run_in": "revPBE", "as_run": ["Our DFT code calculated the response to pressure, in revPBE."], "in_general": "The crystal is held at 2% less and more volume, or 1% if its gap is narrow, with its shape and atoms relaxed, in the ground state's own method and magnetic order. The gap is that method's own, and not a hybrid's. No slope counts where the two sides differ widely, as when another band edge or spin state takes over. Our DFT code or VASP gives each cell's forces, stress, moments and levels. Our DFT code relaxes the atoms, and our own scripts do so for VASP, whose stress they correct for its cutoff. They also choose the cells and take differences."}, "structure": {"origin_choice": 2, "cell": {"a": 5.721, "c": 13.161}, "sites": [["Ba", "4a", 0, 0.25, 0.125], ["Mo", "4b", 0, 0.25, 0.625], ["O", "16f", 0.1134, 0.0163, 0.7004]], "relaxed_in": "revPBE", "starting_structure": "a measured one from the Crystallography Open Database"}, "values": {"gap's_slope_with_the_logarithm_of_the_volume_in_eV": -0.02, "gap's_slope_with_pressure_in_meV_per_GPa": 0.4, "least_direct_gap's_slope_with_the_logarithm_of_the_volume_in_eV": -0.02, "growth_of_the_moments_for_1%_more_volume_in_%": null, "bulk_modulus_under_hydrostatic_pressure_in_GPa": 48}, "notes_on_the_results": {"notes": ["Our DFT code calculated the response to pressure, in revPBE.", "Under pressure: with 2% less and more volume (steps of 0.02 in ln V), and the shape and atoms relaxed, the pressure changes by +1.00 and −0.90 GPa, which is a bulk modulus of 47.6 GPa. Each 1% of volume changes a by 0.29% and c by 0.42%.", "The revPBE gap changes by 0 meV when squeezed and by −1 meV when stretched, so dE/d ln V is −0.02 eV and dE/dP is 0.4 meV per GPa.", "The gap stays direct, so the least direct gap has the same slope."]}, "run_times": {"this_calculation": ["Our DFT code, revPBE relaxation in a fixed cell, 5 runs (12 atoms, 200 k-points): from 7 s (1 step) to 67 s (6 steps) on 16 vCPUs (Intel Xeon), summing to 2.0 min.", "Our DFT code, revPBE single point with band energies, 3 runs (12 atoms, 4×4×4 k-mesh, bands at 37 k-points): 14 to 17 s each on 4 vCPUs (Intel Xeon), summing to 46 s.", "Together these used 36 vCPU-minutes."]}}